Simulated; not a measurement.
{"formula": "InPO4", "space_group": "Cmcm", "property": "electric field gradients and quadrupole couplings", "method": {"name": "r²SCAN", "program": "dft", "known_error": "In our tests on 74 crystals, 83 quadrupole couplings of various elements lay typically 10% from the measured ones, and within 25% four times in five, though small ones can be far off."}, "notes": ["The gradients are for atoms at rest. Vzz is the tensor's principal value of largest size. A coupling is the size of eQVzz/h, for the isotope's tabulated quadrupole moment Q (Stone, IAEA, INDC(NDS)-0833, 2021). A site's number counts its element's sites in the structure's order.", "Spin–orbit coupling is left out, which can move the gradients at and beside In. In our tests it moved some heavy elements' by next to nothing, and Bi's in Bi₂Se₃ by over half.", "The remaining notes are on the crystal's structure and ground state.", "A crystal with this formula and space group has been made, but this one began from another, predicted structure, and needn't have the same arrangement of atoms.", "The gap in r²SCAN is typically 20 to 30% too narrow, by our tests."], "values": {"sites": {"In": {"Vzz_1e21_V_per_m2": 15.8, "asymmetry": 0.3, "Vzz_axis": "along b", "isotope": "115In", "quadrupole_coupling_size_MHz": 294, "highest_NQR_line_MHz": 48.7}, "P": {"Vzz_1e21_V_per_m2": -2.61, "asymmetry": 0.62}, "O1": {"Vzz_1e21_V_per_m2": 10.8, "asymmetry": 0.6, "isotope": "17O", "quadrupole_coupling_size_MHz": 6.66, "highest_NQR_line_MHz": 1.88}, "O2": {"Vzz_1e21_V_per_m2": 9.61, "asymmetry": 0.59, "isotope": "17O", "quadrupole_coupling_size_MHz": 5.95, "highest_NQR_line_MHz": 1.68}}}, "structure": {"cell": {"a": 6.588, "b": 6.949, "c": 6.412}, "sites": [["In", "4c", 0, 0.0984, 0.25], ["P", "4c", 0, 0.6687, 0.25], ["O", "8f", 0, 0.1879, 0.5637], ["O", "8g", 0.1869, 0.5407, 0.25]], "relaxed_in": "r²SCAN", "starting_structure": "a calculated one from the Alexandria database"}, "ground_state": {"method": "r²SCAN", "program": "dft", "energy_above_hull_meV_per_atom": 53, "magnetic_order": "none"}, "notes_on_the_results": {"notes": ["By Löwdin's projections, In's p orbital along the axis of Vzz holds 0.31 electrons, and the two across it 0.38 each on average. These counts move charge from anions to cations, so they compare only between sites with like neighbours, and to about 0.03 electron. In our tests an imbalance of under 0.2 electron followed the gradient poorly.", "The remaining notes are on the crystal's structure and ground state.", "The crystal lies 53 meV per atom above another structure of this formula, a measured one (COD 2310636) in space group Cmcm too but with its atoms arranged differently."]}, "run_times": {"this_property": ["r²SCAN single point with electric field gradients (12 atoms, 256 k-points): 13 s on 4 vCPUs (Intel Xeon).", "r²SCAN single point (12 atoms, 256 k-points): 15 s on 4 vCPUs (Intel Xeon).", "Together these used 1.9 vCPU-minutes."]}}